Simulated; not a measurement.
{"step": "Ti(CH3)* + H* → Ti* + CH4*", "face": "Al₃Ti(110)", "about": "Part of a network of reactions for the thermal atomic layer deposition of Al3Ti on itself. The slab was cut from the crystal at rev-vdW-DF2's lattice (a = 3.833, c = 8.610 Å), and is 8.1 Å thick, with its lowest 57% of atoms held and Al outermost. In rev-vdW-DF2 it had the lowest surface energy of 23 endings of 9 low-index faces that aren't polar, each in its smallest cell, at chemical potentials midway between those of the film's equilibria with its two neighbouring solids. In rev-vdW-DF2's tests of this slab with Cl, CO and an adatom, a finer k-mesh than the energies' moved an energy of adsorption by up to 0.03 eV (1.9%), a wider cell (where the site was the same) by 0.007 eV (0.5%), and more held layers by 0.07 eV (4.5%), where the percentages are of those energies' mean size.", "method": "Plane-wave PAW DFT in our DFT code. rev-vdW-DF2 made the structures and vibrations, from starts that learned potentials proposed, and r²SCAN+rVV10, optB88-vdW and RPBE are single points on those structures. optB88-vdW is close kin to rev-vdW-DF2, so their agreement shows little, and RPBE has no dispersion, so it binds large fragments too weakly. A star marks what is adsorbed. Each fragment is alone in its cell on a clean face, where a film that grows is crowded and rough. Energies are electronic, with no zero-point energy unless they say so. The slab is Al66Ti18, with its lowest 48 atoms held, in a cell of 1.40 nm² by 25 Å, with a dipole correction. Its k-mesh is 2×2 shifted for structures and 3×3 shifted for energies, which are extrapolated from a Gaussian smearing of 0.2 eV. Each energy had a search for lower electronic states. rev-vdW-DF2's also tested for a magnet, and the other methods have spin only where it found one. Wavenumbers are with the slab held still, so by the reduced mass the stretch of a bond to one of its atoms is too low, by up to about half where that atom is much the lighter. Reactants and products are each at their lowest found, and apart, from runs that aren't among those timed here. Atoms count as bonded within 1.22 times the sum of their covalent radii plus 0.1 Å, and hollows of different stacking aren't told apart.", "search": "The learned potential PET-MAD began 18 scans and 40 guesses with the bonds half made, and refined the lowest, which it also tried at 24 other places. Another learned potential climbed from 32 copies of the lowest tops. DFT tried 2 of the lowest paths, and a lower one may exist. Moves between sites and conformers are taken to be faster than the step. One calculator jumped between all these structures, which is the likely cause of any warning on its trajectory's energy.", "known_errors": ["Against 15 barriers of small molecules on Ru, Rh, Ir and NiAl, derived from measurements (three are those of functionals that match molecular beams, one of them RPBE), the mean absolute error was 0.41 eV (46% of the mean size) in rev-vdW-DF2, 0.50 (55%) in r²SCAN+rVV10, 0.35 (39%) in optB88-vdW and 0.16 (18%) in RPBE. On average rev-vdW-DF2 put the 7 from the gas 0.56 eV (77%) too low, the 5 splittings on the surface 0.29 eV (31%) too low and the 3 recombinations 0.28 eV (22%) too high. In rev-vdW-DF2, 29 differences between them of over 0.2 eV (0.87 on average) were 58% off, and 86% had the right sign. So rev-vdW-DF2 missed our pass mark (0.2 eV and 25%, with differences under 50% off and 85% right in sign). RPBE met it. Trends between faces are barely tested. No measured case had a halogen, a precursor or a large ligand, or was on Mo or a silicide.", "In all 26 whole reactions that were checked against tabulated enthalpies (of metal halides, carbonyls and RuO₄), all four methods put the way from the gaseous precursor to the film too far uphill, by a mean 1.6 to 1.9 eV a molecule (47% to 57% of the mean size). Their spread doesn't show this error, and how it's shared among the steps is unknown.", "A random 162 steps were searched again on PET-MAD alone, about three times as hard and from another seed. In rev-vdW-DF2 its top was over 0.1 eV lower (about 14% of a typical barrier) in 24, and that much higher in 11. Only 10 of the lower ones were converged saddles that lead to the products, and those were at most 0.5 eV lower.", "As a test of the program alone, VASP made r²SCAN+rVV10 single points on the same structures for 1099 steps of smaller fragments without spin. Its barriers differed from our DFT code's by a mean 0.004 eV (0.6% of their mean size), and by at most 0.03."], "outcome": "The top is a saddle that was converged on DFT's forces, with a negative curvature along its mode. DFT relaxations from its two sides gave the structures before and after it. Those could stop at 0.05 eV/Å, so either may be a shelf and no true minimum. It's the highest point of a path of several stages, not all of which DFT followed.", "top_above_the_reactants_eV": {"rev-vdW-DF2": 0.42, "r²SCAN+rVV10": 0.6, "optB88-vdW": 0.44, "RPBE": 0.23, "range": "0.37 eV, 88% of their mean size (0.18 eV without RPBE)"}, "reaction_energy_eV": {"rev-vdW-DF2": 0.11, "r²SCAN+rVV10": 0.15, "optB88-vdW": 0.07, "RPBE": -0.26, "range": "0.41 eV, 278% of their mean size (0.08 eV without RPBE)", "signs": "differ, but only by RPBE's"}, "rates": {"about": "By transition-state theory, at kT/h over the highest in free energy of the top and the two sides, with no tunnelling, diffusion or count of equivalent paths. Where two fragments meet, a constant is per site, and is to be multiplied by both coverages. The adsorbate's atoms vibrate harmonically on a rigid slab, with imaginary modes and those under 50 cm⁻¹ raised to that, which understates the entropy of what is loosely bound.", "°C": [200, 300, 400], "forward": {"rev-vdW-DF2_zero_point_change_to_the_top_eV": -0.02, "rev-vdW-DF2_prefactor_over_the_top_at_300_°C_per_s": "2.7e+13", "log10_rate_constant_per_s": {"rev-vdW-DF2": [9.1, 9.9, 10.5], "r²SCAN+rVV10": [7.1, 8.3, 9.1], "optB88-vdW": [8.9, 9.7, 10.3], "RPBE": [11.1, 11.6, 11.9], "range": [4.0, 3.3, 2.8], "range_without_RPBE": [2.0, 1.6, 1.4]}}, "backward": {"rev-vdW-DF2_zero_point_change_to_the_top_eV": -0.14, "rev-vdW-DF2_prefactor_over_the_top_at_300_°C_per_s": "2.7e+10", "log10_rate_constant_per_s": {"rev-vdW-DF2": [8.7, 9.0, 9.2], "r²SCAN+rVV10": [7.2, 7.8, 8.1], "optB88-vdW": [8.0, 8.4, 8.7], "RPBE": [6.8, 7.4, 7.8], "range": [1.9, 1.6, 1.4], "range_without_RPBE": [1.5, 1.2, 1.1]}}}, "in_rev-vdW-DF2": {"apart": {"Ti(CH3)*": "Ti to 4 Al and 1 Ti; C to 1 Al", "H*": "H to 2 Al and 1 Ti", "Ti*": "Ti to 4 Al and 1 Ti", "CH4*": "no bond to the slab"}, "along_the_path": {"before": {"eV_against_the_top_on_the_structures_mesh": -0.35, "parting_Ti1–C2_Å": 2.06, "forming_C2–H6_Å": 2.52, "bonded": "Ti to 4 Al and 1 Ti; H to 1 Al"}, "top": {"eV_against_the_top_on_the_structures_mesh": 0.0, "parting_Ti1–C2_Å": 2.12, "forming_C2–H6_Å": 1.54, "bonded": "Ti to 5 Al and 1 Ti"}, "after": {"eV_against_the_top_on_the_structures_mesh": -0.44, "parting_Ti1–C2_Å": 2.4, "forming_C2–H6_Å": 1.11, "bonded": "Ti to 4 Al and 1 Ti"}}, "at_the_top": {"bonds_to_the_slab_Å": {"Ti1–Ti(s)": [2.59], "Ti1–Al(s)": [2.63, 2.79, 2.85, 2.99, 3.27]}, "own_bonds_Å": {"Ti1–C2": 2.12, "C2–H3": 1.11, "C2–H4": 1.12, "C2–H5": 1.09, "Ti1–H6": 1.8}, "bader_charge_e": 0.24, "bader_charges_e": {"Ti1": 0.87, "C2": -0.31, "H3": 0.0, "H4": 0.01, "H5": 0.05, "H6": -0.36}, "work_function_eV": {"clean": 4.3, "with_it": 3.93}, "d_band_centre_of_the_bonded_atoms_when_clean_eV": 1.23, "largest_move_of_a_slab_atom_Å": 0.16, "wavenumbers_cm-1": "942i 67 113 136 170 194 226 404 421 760 803 1134 1344 1401 1595 2795 2882 3058", "structure_Å": "Ti1 0.00 0.00 1.16; C2 -0.52 0.44 3.16; H3 0.56 0.36 3.43; H4 -1.00 -0.56 3.22; H5 -1.01 1.11 3.87; H6 -0.89 1.34 1.97; Ti(s) 0.31 -0.09 -1.41; Al(s) -2.39 -0.08 -1.06; Al(s) -1.10 -2.32 0.05; Al(s) 1.63 2.05 0.03; Al(s) 1.63 -2.24 0.05; Al(s) -1.11 2.14 0.12"}}, "run_times": ["a search for a fragment's poses with the learned potential PET-MAD (89 atoms): 129 s on 16 vCPUs (Intel Xeon).", "a search for a step's saddles with the learned potential PET-MAD (90 atoms): 1,700 s on 16 vCPUs (AMD EPYC).", "rev-vdW-DF2 search for a saddle and its ends in our DFT code, with the learned potential PET-MAD choosing the steps (90 atoms): 585 s on 16 vCPUs (AMD EPYC).", "rev-vdW-DF2 relaxation of a slab in our DFT code (84 atoms): 22 s on 16 vCPUs (AMD EPYC).", "rev-vdW-DF2 single point on a slab in our DFT code, with a search for lower electronic states, 3 runs (84 to 90 atoms): 16 to 228 s each on 16 vCPUs (AMD EPYC).", "r²SCAN+rVV10 single point on a slab in our DFT code, with a search for lower electronic states, 2 runs (84 to 90 atoms): 87 to 171 s each on 16 vCPUs (AMD EPYC).", "optB88-vdW single point on a slab in our DFT code, with a search for lower electronic states, 2 runs (84 to 90 atoms): 23 to 33 s each on 16 vCPUs (AMD EPYC).", "RPBE single point on a slab in our DFT code, with a search for lower electronic states, 2 runs (84 to 90 atoms): 21 to 44 s each on 16 vCPUs (AMD EPYC, Intel Xeon).", "searches for saddles and their ends with a learned potential, and not DFT (90 atoms): 22 s on one shared H100.", "rev-vdW-DF2 force constants of an adsorbate by finite differences in our DFT code (90 atoms): 392 s on 16 vCPUs (AMD EPYC)."]}